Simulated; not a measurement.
{"formula": "GeSiS3", "space_group": "P2_1/c", "property": "point defect", "of": {"defect": "Ce on Ge's site"}, "method": {"name": "r²SCAN+rVV10 supercell at one k-point, searched from several starting structures in PBEsol, corrected for its size, and set against HSE06's band edges", "program": "VASP 6.6.1, with our DFT code for the band edges and the permittivity, and pydefect 0.10.1 for the correction", "known_error": "Levels of a 4f shell weren't checked against measurement, but in r²SCAN Eu's lay 1.1 and 2.9 eV nearer the valence band, in two crystals, than an empirical model of spectra puts them; formation energies were 0.5 eV off for Schottky and Frenkel pairs, nearly all in halides, and a like calculation of neutral oxygen vacancies was 0.8 eV off."}, "notes": ["Charges from +2 to −4 were calculated, in a supercell of 60 atoms whose images lie 10.5 Å apart. There, at one mean-value k-point, away from Γ, VASP relaxed 30 defect structures with PBEsol, and then, with r²SCAN+rVV10, the best at each charge that the defect held. A relaxation stops, often at its first step in the second functional, once it is predicted to gain under 4 meV more in the first or 8 meV in the second, and that gain is counted. One that runs out of steps may have up to 50 meV left. The size correction (after Kumagai and Oba) uses a static permittivity of 5.9 to 14.5 by axis.", "Each charge's spin was chosen at a k-point that splits degenerate levels, and in PBEsol unless another came close there, so a higher one may be the true one. Only the nearest neighbours are listed, so longer bonds may be left out.", "The remaining notes are on the crystal's structure and ground state.", "The gap in r²SCAN+rVV10 is typically 20 to 30% too narrow, by our tests."], "caution": "Some of these results are doubtful; see the notes after them.", "structure": {"cell": {"a": 7.05, "b": 10.491, "c": 6.562, "beta": 107.14}, "sites": [["Ge", "4e", 0.1244, 0.0429, 0.2774], ["Si", "4e", 0.3083, 0.7245, 0.4861], ["S", "4e", 0.0492, 0.664, 0.9], ["S", "4e", 0.2169, 0.5296, 0.4398], ["S", "4e", 0.5084, 0.7355, 0.8039]], "relaxed_in": "r²SCAN+rVV10", "starting_structure": "a calculated one from the Alexandria database"}, "values": {"stable_charges": null, "transition_levels": null, "formation_energy_with_fermi_level_at_valence_band_top_eV": null, "formation_energy_with_fermi_level_in_mid_gap_eV": null}, "ground_state": {"method": "r²SCAN+rVV10", "program": "our DFT code", "energy_above_hull_meV_per_atom": 26, "magnetic_order": "none"}, "notes_on_the_results": {"notes": ["The band edges are HSE06's, by our DFT code, 2.9 eV apart. Aligned by the mean electrostatic potential, HSE06's valence-band top lies 0.27 eV below r²SCAN+rVV10's, and its conduction-band bottom 0.30 eV above r²SCAN+rVV10's, whose gap is 2.33 eV with the supercell's settings. Unless it is said below, a deep level stays put while those edges move, so its depth changes by that edge's shift.", "The defect's levels aren't settled, since at a charge of −3 and −4 the whole cell rearranged. Started from the same rearrangement, the perfect supercell gains nothing that matters in PBEsol, so the rearrangement is the defect's own, and reaches too far for this cell.", "The study goes on without counting those runs of the defect, so none of the numbers below is settled. That leaves no calculated state at a charge of −3, though one there may be stable. It may lie far lower, so any formation energy below may be far too high, and any charge beyond those that were calculated is a guess. As the Fermi level rises through the gap, the defect's charge goes from +1 to −1. (+1/−1) lies 2.17 eV above the valence-band top and 0.73 eV below the conduction-band bottom. It takes more than one electron at once (negative U), and there the charge 0 lies 0.26 eV higher.", "At a charge of +1, with one unpaired electron and 97% of the atoms' spin on one Ce, it has 7 S at 2.86 to 3.21 Å, where Ge had 4 S at 2.41 to 3.02 Å, and lies 0.6 Å off the site. At a charge of −1, with one unpaired electron and 97% of the atoms' spin on one Ce, it has 7 S at 2.69 to 3.11 Å, where Ge had 4 S at 2.41 to 3.02 Å, and lies 0.8 Å off the site, and 2 Ge atoms have moved 0.9 to 1.0 Å off their sites.", "Formation energy, not settled: 0.90 eV with the Fermi level in mid-gap (−0.55 eV at the valence-band top and 0.89 eV at the conduction-band bottom), under the conditions of growth that favour the defect most, with chemical potentials, counted from the elements at 0 K, of −5.37 eV for Ce and 0.00 eV for Ge, in equilibrium with elemental Ge, solid GeSiS₄ from Alexandria and solid Ce₄Si₃S₁₂ from the Materials Project. Where the energy is below zero, the defect would form until it had moved the Fermi level. These energies put the crystal 26 meV per atom above its competing phases of other formulas, which is within the functional's error, so it is taken as level with them, which narrows the chemical potentials' range or fixes them.", "At a charge of −1 the defect can capture a hole from the valence-band top, which frees 1.91 eV. Its luminescence isn't settled, since with the atoms held the charge of 0 didn't stay on the defect, so these numbers are only for information. The atoms then move, by 15.5 amu^½ Å in mass-weighted distance, and give 1.52 eV to phonons, so the emission peaks at 0.39 eV. Of that relaxation, 0.06 eV is the correction for the cell's size, mostly for the ions' polarisation beyond it. The motion and its forces are only those within the cell. By the forces that set off that motion, the phonons' mean energy is 17 meV, and so the Huang–Rhys factor is 89. That makes the band 0.38 eV wide at half its height in the cold, and 0.67 eV at 300 K. The two states' parabolas cross 0.03 eV up, which is the classical barrier to capture without light. Any error in HSE06's gap passes into these energies. This capture is at the level (0/−1), 1.91 eV above the valence-band top and 0.99 eV below the conduction-band bottom. That isn't among the levels above, since the state at a charge of 0 misses being stable by 0.26 eV where it comes nearest. In that state, with two unpaired electrons and 85% of the atoms' spin on one Ce, it has 7 S at 2.92 to 3.19 Å, where Ge had 4 S at 2.41 to 3.02 Å, and lies 0.7 Å off the site.", "At a charge of −3 and −4 at least one starting structure didn't settle, or rearranged the whole cell, and is left out. Where Ce has a partly filled d or f shell, its levels are less sure, since r²SCAN misplaces such a shell. Spin–orbit coupling is left out, though it is strong in the f shell of Ce.", "These further numbers aren't settled. States at a charge of −3 and −4 aren't counted, since the whole cell rearranged. If they are counted, then by r²SCAN+rVV10's own states, at +2, +1, 0, −1, −2, −3 and −4, (−1/−3) lies 0.58 eV below the conduction-band bottom, and the uncounted state at a charge of −4 misses being stable by 0.41 eV."]}, "run_times": {"this_property": ["Our DFT code, r²SCAN single point, 2 runs (20 atoms): 10 s (24 k-points) and 17 s (90 k-points) on 4 vCPUs (Intel Xeon 6975P-C).", "Our DFT code, r²SCAN single point with band energies, 3 runs (20 atoms, 24 k-points): from 11 s (bands at 17 k-points) to 36 s (bands at 78 k-points) on 4 vCPUs, summing to 65 s.", "Our DFT code, r²SCAN single point with band energies (20 atoms, 48 k-points, bands at 4 k-points): 3 s on one H100 GPU.", "Our DFT code, HSE06 single point with band energies (20 atoms, 24 k-points, bands at 2 k-points): 3.9 min on 16 vCPUs (AMD EPYC).", "Our DFT code, r²SCAN DFPT Γ-point phonons, permittivity and Born charges with their ground state (20 atoms, 32 k-points, further k-points of its own for the field's response): 2.5 min on 4 vCPUs (AMD EPYC 9R45).", "pydefect, finite-size charge corrections, 31 runs: 2 to 3 s each on 4 vCPUs (AMD EPYC), summing to 76 s.", "Its runs, timed or not, include those on the perfect crystal, and any on an element, but not those behind its hull of competing phases."]}}